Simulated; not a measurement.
{"formula": "RhTe6I3", "space_group": "R-3c", "property": "point defect", "of": {"defect": "I vacancy"}, "method": {"name": "HSE06 supercell at one k-point, with the atoms held where r²SCAN+rVV10 left them after a search in PBEsol, and corrected for its size", "program": "VASP 6.6.1, with our DFT code for the band gap and the permittivities, and pydefect 0.10.1 for the correction", "known_error": "Seven anion vacancies' levels were 0.5 eV from measured ones on average."}, "notes": ["Charges from +3 to −1 were calculated, in a supercell of 60 atoms whose images lie 10.0 Å apart. There, at one mean-value k-point, away from Γ, VASP relaxed 14 defect structures with PBEsol, and then, with r²SCAN+rVV10, the best at each charge that the defect held. A relaxation stops, often at its first step in the second functional, once it is predicted to gain under 4 meV more in the first or 8 meV in the second, and that gain is counted. One that runs out of steps may have up to 50 meV left. The size correction (after Kumagai and Oba) uses a static permittivity of 14 to 43 by axis.", "The remaining notes are on the crystal's structure and ground state.", "Without spin–orbit coupling, a narrow gap in r²SCAN+rVV10 of a compound of Sb, Te, Hg or Tl can be too wide as well as too narrow.", "With spin–orbit coupling a gap in r²SCAN+rVV10 is usually too narrow, so it needn't be nearer the real one than the gap without."], "caution": "Some of these results are doubtful; see the notes after them.", "values": {"host_band_gap_eV": 1.43, "stable_charges": [1, 0, -1], "transition_levels": [{"charges": "+1/0", "above_valence_band_eV": 1.04, "below_conduction_band_eV": 0.39}, {"charges": "0/-1", "above_valence_band_eV": 1.15, "below_conduction_band_eV": 0.28}]}, "structure": {"cell": {"a": 15.436, "c": 9.989}, "sites": [["Rh", "6a", 0, 0, 0.25], ["Te", "36f", 0.0679, 0.1635, 0.095], ["I", "18e", 0.7319, 0, 0.25]], "relaxed_in": "r²SCAN+rVV10", "starting_structure": "a calculated one from the Materials Project"}, "ground_state": {"method": "r²SCAN+rVV10", "program": "our DFT code", "energy_above_hull_meV_per_atom": 0, "magnetic_order": "none"}, "notes_on_the_results": {"notes": ["VASP then ran HSE06 on four of the defect's structures and on the perfect cell, with the atoms held. Those are the states that were stable in r²SCAN or might become so, and the hybrid hasn't tested any other charge. The valence-band top is the perfect cell's highest level, moved by r²SCAN's step from its k-point to the true top, and the gap of 1.4 eV is HSE06's by our DFT code. These values leave out spin–orbit coupling, which narrows the ground state's gap by 0.11 eV.", "As the Fermi level rises through the gap, the defect's charge goes from +1 to 0, then −1. (+1/0) lies 1.04 eV above the valence-band top and 0.39 eV below the conduction-band bottom. (0/−1) lies 1.15 eV above the valence-band top and 0.28 eV below the conduction-band bottom.", "Counting from the valence-band top, the study from r²SCAN+rVV10's energies, in the same gap, has (+1/0) at 0.97 eV; (0/−1) at 1.08 eV. That study's energy at a charge of 0 isn't plain r²SCAN's, whose self-interaction tends to spread a carrier. The trapped electron's energy is taken from its orbital, as calculated in the same structure without that carrier. Not all of that study's levels are settled.", "At a charge of +1, its 2 nearest Te (at first 3.09 Å away) move by under 0.05 Å on average, and its 2 nearest I (at first 3.76 Å away) move about 0.15 Å inwards. At a charge of 0, with one unpaired electron and 72% of the atoms' spin on two Te, its 2 nearest Te (at first 3.09 Å away) move by up to 0.3 Å inwards, and its 2 nearest I (at first 3.76 Å away) move about 0.15 Å inwards. At a charge of −1, its 2 nearest Te (at first 3.09 Å away) move about 0.4 Å inwards, and its 2 nearest I (at first 3.76 Å away) move about 0.1 Å inwards, and two Te have formed a bond of 3.28 Å.", "With self-interaction taken out, the study in r²SCAN traps an electron 0.46 eV from the conduction-band bottom, at a charge of 0. Methods can differ by half an eV or more on such a carrier, even on one structure.", "The charge 0 is stable by only 0.05 eV, which is within this method's error, so it may not be stable at all.", "The remaining notes are on the crystal's structure and ground state.", "The ground state's band edges weren't searched for again with spin–orbit coupling, so its gap with that may be too wide."]}, "run_times": {"this_property": ["Our DFT code, r²SCAN single point, 2 runs (20 atoms): 26 s (3×3×3 k-mesh) and 47 s (4×4×4 k-mesh) on 4 vCPUs (AMD EPYC).", "Our DFT code, r²SCAN single point with band energies, 2 runs (20 atoms, 3×3×3 k-mesh): 15 s (bands at 25 k-points) and 18 s (bands at 37 k-points) on 16 vCPUs (AMD EPYC).", "Our DFT code, r²SCAN single point with band energies (20 atoms, 3×3×3 k-mesh, bands at 4 k-points): 22 s on 4 vCPUs (Intel Xeon).", "Our DFT code, HSE06 single point with band energies (20 atoms, 3×3×3 k-mesh, bands at 5 k-points): 4.5 min on 32 vCPUs (Intel Xeon).", "Our DFT code, r²SCAN DFPT Γ-point phonons, permittivity and Born charges with their ground state (20 atoms, 32 k-points, 250-point k-mesh for the density and further k-points of its own for the field's response): 5.4 min on 16 vCPUs (AMD EPYC).", "pydefect, finite-size charge corrections, 30 runs: 2 to 6 s each on 4 vCPUs (AMD EPYC), summing to 99 s.", "Its runs, timed or not, include those on the perfect crystal, and the semilocal search for the defect's structures."]}}